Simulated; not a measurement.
{"series": "Core levels after adsorption of Hacac on the bare (100) faces of cubic nitrides and carbides", "what_changes": "the compound", "about": "These values are gathered from the members' own records, and the series may have further members that aren't given here. A pair of members is compared in the methods that have both. The methods disagree on it if two put it in opposite orders, each by more than any stated margin, and it's otherwise too close to tell if one is within that margin. Signs are counted likewise. A percentage is null where the mean size is within the margin. Agreement between methods doesn't show that they're right.", "quantities": [{"quantity": "O 1s binding energy from the Fermi level, in eV", "methods_and_checks": ["Plane-wave PAW DFT in VASP 6.6.1, as the difference of total energies with and without a core hole, corrected on a surface for the hole's periodic images. Each functional takes the same structure, which r²SCAN+rVV10 in our DFT code relaxed, mostly from a learned potential's proposal. Each element's binding energies are tied to one measured line, so the functionals' agreement on their size shows little, and it's their changes between members that test them. The runs have a frozen core, and on our test molecules r²SCAN's 2p shifts of Al, Si, P and S were on average 6 to 7% larger than all-electron PySCF's, by up to 0.6 eV, and some metals' were off by as large a share or more. A small shift whose initial- and final-state parts nearly cancel can be off by a larger one. A member with unlike atoms of an element gives the sort that its note names. Unless the quantity names an element, that atom can be of another element from one member to the next, as the one that binds comes first. Outside metals each face has its own zero, its vacuum level, so a change of binding energy between faces includes that of their potentials, and spectra wouldn't show it as it stands. Members can differ in their site and coverage, and their own records have the known errors."], "members": [{"member": "bare TiN(100)", "note": "1s of O in Hacac, bonded to H and C, and to Ti of the surface; its sort is unchecked against measurements", "r²SCAN": 532.77, "RPBE": 532.68, "PBEsol": 532.73}, {"member": "bare cubic TaN(100), distorted", "note": "1s of O in Hacac, bonded to H and C, and to Ta of the surface; its own record has a doubt; its sort is unchecked against measurements. Here the slab is probably too thin or too distorted, so Ta's lines may be off by 0.8 eV, which can be most of a shift, and others are less sure.", "r²SCAN": 533.15, "RPBE": 533.08, "PBEsol": 533.12}], "agreement": {"margin": 0.1, "all methods": {"on_each_member's_sign": {"agree": 2, "disagree": 0}, "on_each_pair's_order": {"agree": 1, "disagree": 0}}, "RPBE against r²SCAN": {"on_each_member's_sign": {"agree": 2, "disagree": 0}, "on_each_pair's_order": {"agree": 1, "disagree": 0}, "mean_difference": -0.08, "mean_absolute_difference_as_percent_of_the_mean_size": 0.0, "mean_absolute_difference_in_changes_between_members_as_percent_of_their_mean_size": 5.3}, "PBEsol against r²SCAN": {"on_each_member's_sign": {"agree": 2, "disagree": 0}, "on_each_pair's_order": {"agree": 1, "disagree": 0}, "mean_difference": -0.035, "mean_absolute_difference_as_percent_of_the_mean_size": 0.0, "mean_absolute_difference_in_changes_between_members_as_percent_of_their_mean_size": 2.6}}}, {"quantity": "shift from free Hacac's O bonded to H and C, in eV", "methods_and_checks": ["Plane-wave PAW DFT in VASP 6.6.1, as the difference of total energies with and without a core hole, corrected on a surface for the hole's periodic images. Each functional takes the same structure, which r²SCAN+rVV10 in our DFT code relaxed, mostly from a learned potential's proposal. Each element's binding energies are tied to one measured line, so the functionals' agreement on their size shows little, and it's their changes between members that test them. The runs have a frozen core, and on our test molecules r²SCAN's 2p shifts of Al, Si, P and S were on average 6 to 7% larger than all-electron PySCF's, by up to 0.6 eV, and some metals' were off by as large a share or more. A small shift whose initial- and final-state parts nearly cancel can be off by a larger one. A member with unlike atoms of an element gives the sort that its note names. Unless the quantity names an element, that atom can be of another element from one member to the next, as the one that binds comes first. Outside metals each face has its own zero, its vacuum level, so a change of binding energy between faces includes that of their potentials, and spectra wouldn't show it as it stands. Members can differ in their site and coverage, and their own records have the known errors."], "members": [{"member": "bare TiN(100)", "note": "1s of O in Hacac, bonded to H and C, and to Ti of the surface; counted from free Hacac's O bonded to H and C; its sort is unchecked against measurements", "r²SCAN": -3.21, "RPBE": -3.27, "PBEsol": -3.09}, {"member": "bare cubic TaN(100), distorted", "note": "1s of O in Hacac, bonded to H and C, and to Ta of the surface; counted from free Hacac's O bonded to H and C; its own record has a doubt; its sort is unchecked against measurements. Here the slab is probably too thin or too distorted, so Ta's lines may be off by 0.8 eV, which can be most of a shift, and others are less sure.", "r²SCAN": -2.26, "RPBE": -2.31, "PBEsol": -2.11}], "agreement": {"margin": 0.1, "all methods": {"on_each_member's_sign": {"agree": 2, "disagree": 0}, "on_each_pair's_order": {"agree": 1, "disagree": 0}}, "RPBE against r²SCAN": {"on_each_member's_sign": {"agree": 2, "disagree": 0}, "on_each_pair's_order": {"agree": 1, "disagree": 0}, "mean_difference": -0.055, "mean_absolute_difference_as_percent_of_the_mean_size": 2.0, "mean_absolute_difference_in_changes_between_members_as_percent_of_their_mean_size": 1.1}, "PBEsol against r²SCAN": {"on_each_member's_sign": {"agree": 2, "disagree": 0}, "on_each_pair's_order": {"agree": 1, "disagree": 0}, "mean_difference": 0.135, "mean_absolute_difference_as_percent_of_the_mean_size": 4.9, "mean_absolute_difference_in_changes_between_members_as_percent_of_their_mean_size": 3.2}}}, {"quantity": "C 1s binding energy from the Fermi level, in eV", "methods_and_checks": ["Plane-wave PAW DFT in VASP 6.6.1, as the difference of total energies with and without a core hole, corrected on a surface for the hole's periodic images. Each functional takes the same structure, which r²SCAN+rVV10 in our DFT code relaxed, mostly from a learned potential's proposal. Each element's binding energies are tied to one measured line, so the functionals' agreement on their size shows little, and it's their changes between members that test them. The runs have a frozen core, and on our test molecules r²SCAN's 2p shifts of Al, Si, P and S were on average 6 to 7% larger than all-electron PySCF's, by up to 0.6 eV, and some metals' were off by as large a share or more. A small shift whose initial- and final-state parts nearly cancel can be off by a larger one. A member with unlike atoms of an element gives the sort that its note names. Unless the quantity names an element, that atom can be of another element from one member to the next, as the one that binds comes first. Outside metals each face has its own zero, its vacuum level, so a change of binding energy between faces includes that of their potentials, and spectra wouldn't show it as it stands. Members can differ in their site and coverage, and their own records have the known errors."], "members": [{"member": "bare TiN(100)", "note": "1s of C in Hacac, bonded to 2 C and O, and to Ti of the surface; its sort is unchecked against measurements", "r²SCAN": 285.32, "RPBE": 285.26, "PBEsol": 285.37}, {"member": "bare cubic TaN(100), distorted", "note": "1s of C in Hacac, bonded to 2 C and O, and to Ta of the surface; its own record has a doubt; its sort is unchecked against measurements. Here the slab is probably too thin or too distorted, so Ta's lines may be off by 0.8 eV, which can be most of a shift, and others are less sure.", "r²SCAN": 285.78, "RPBE": 285.72, "PBEsol": 285.82}], "agreement": {"margin": 0.1, "all methods": {"on_each_member's_sign": {"agree": 2, "disagree": 0}, "on_each_pair's_order": {"agree": 1, "disagree": 0}}, "RPBE against r²SCAN": {"on_each_member's_sign": {"agree": 2, "disagree": 0}, "on_each_pair's_order": {"agree": 1, "disagree": 0}, "mean_difference": -0.06, "mean_absolute_difference_as_percent_of_the_mean_size": 0.0, "mean_absolute_difference_in_changes_between_members_as_percent_of_their_mean_size": 0.0}, "PBEsol against r²SCAN": {"on_each_member's_sign": {"agree": 2, "disagree": 0}, "on_each_pair's_order": {"agree": 1, "disagree": 0}, "mean_difference": 0.045, "mean_absolute_difference_as_percent_of_the_mean_size": 0.0, "mean_absolute_difference_in_changes_between_members_as_percent_of_their_mean_size": 2.2}}}, {"quantity": "shift from free Hacac's C bonded to O and 2 C, in eV", "methods_and_checks": ["Plane-wave PAW DFT in VASP 6.6.1, as the difference of total energies with and without a core hole, corrected on a surface for the hole's periodic images. Each functional takes the same structure, which r²SCAN+rVV10 in our DFT code relaxed, mostly from a learned potential's proposal. Each element's binding energies are tied to one measured line, so the functionals' agreement on their size shows little, and it's their changes between members that test them. The runs have a frozen core, and on our test molecules r²SCAN's 2p shifts of Al, Si, P and S were on average 6 to 7% larger than all-electron PySCF's, by up to 0.6 eV, and some metals' were off by as large a share or more. A small shift whose initial- and final-state parts nearly cancel can be off by a larger one. A member with unlike atoms of an element gives the sort that its note names. Unless the quantity names an element, that atom can be of another element from one member to the next, as the one that binds comes first. Outside metals each face has its own zero, its vacuum level, so a change of binding energy between faces includes that of their potentials, and spectra wouldn't show it as it stands. Members can differ in their site and coverage, and their own records have the known errors."], "members": [{"member": "bare TiN(100)", "note": "1s of C in Hacac, bonded to 2 C and O, and to Ti of the surface; counted from free Hacac's C bonded to O and 2 C (the one at 292.87 eV in r²SCAN, 1.31, 1.38 and 1.49 Å from its heavy neighbours); its sort is unchecked against measurements", "r²SCAN": -4.84, "RPBE": -4.76, "PBEsol": -4.59}, {"member": "bare cubic TaN(100), distorted", "note": "1s of C in Hacac, bonded to 2 C and O, and to Ta of the surface; counted from free Hacac's C bonded to O and 2 C (the one at 292.87 eV in r²SCAN, 1.31, 1.38 and 1.49 Å from its heavy neighbours); its own record has a doubt; its sort is unchecked against measurements. Here the slab is probably too thin or too distorted, so Ta's lines may be off by 0.8 eV, which can be most of a shift, and others are less sure.", "r²SCAN": -3.82, "RPBE": -3.74, "PBEsol": -3.56}], "agreement": {"margin": 0.1, "all methods": {"on_each_member's_sign": {"agree": 2, "disagree": 0}, "on_each_pair's_order": {"agree": 1, "disagree": 0}}, "RPBE against r²SCAN": {"on_each_member's_sign": {"agree": 2, "disagree": 0}, "on_each_pair's_order": {"agree": 1, "disagree": 0}, "mean_difference": 0.08, "mean_absolute_difference_as_percent_of_the_mean_size": 1.8, "mean_absolute_difference_in_changes_between_members_as_percent_of_their_mean_size": 0.0}, "PBEsol against r²SCAN": {"on_each_member's_sign": {"agree": 2, "disagree": 0}, "on_each_pair's_order": {"agree": 1, "disagree": 0}, "mean_difference": 0.255, "mean_absolute_difference_as_percent_of_the_mean_size": 5.9, "mean_absolute_difference_in_changes_between_members_as_percent_of_their_mean_size": 1.0}}}, {"quantity": "shift from free Hacac's O bonded to C, in eV", "methods_and_checks": ["Plane-wave PAW DFT in VASP 6.6.1, as the difference of total energies with and without a core hole, corrected on a surface for the hole's periodic images. Each functional takes the same structure, which r²SCAN+rVV10 in our DFT code relaxed, mostly from a learned potential's proposal. Each element's binding energies are tied to one measured line, so the functionals' agreement on their size shows little, and it's their changes between members that test them. The runs have a frozen core, and on our test molecules r²SCAN's 2p shifts of Al, Si, P and S were on average 6 to 7% larger than all-electron PySCF's, by up to 0.6 eV, and some metals' were off by as large a share or more. A small shift whose initial- and final-state parts nearly cancel can be off by a larger one. A member with unlike atoms of an element gives the sort that its note names. Unless the quantity names an element, that atom can be of another element from one member to the next, as the one that binds comes first. Outside metals each face has its own zero, its vacuum level, so a change of binding energy between faces includes that of their potentials, and spectra wouldn't show it as it stands. Members can differ in their site and coverage, and their own records have the known errors."], "members": [{"member": "bare TiN(100)", "note": "1s of O in Hacac, bonded to C, and to Ti of the surface; counted from free Hacac's O bonded to C; its sort is unchecked against measurements", "RPBE": -3.22, "PBEsol": -3.01}, {"member": "bare cubic TaN(100), distorted", "note": "1s of O in Hacac, bonded to C, and to Ta of the surface; counted from free Hacac's O bonded to C; its own record has a doubt; its sort is unchecked against measurements. Here the slab is probably too thin or too distorted, so Ta's lines may be off by 0.8 eV, which can be most of a shift, and others are less sure.", "RPBE": -2.22, "PBEsol": -2.0}]}, {"quantity": "shift from free Hacac's C bonded to H and 2 C, in eV", "methods_and_checks": ["Plane-wave PAW DFT in VASP 6.6.1, as the difference of total energies with and without a core hole, corrected on a surface for the hole's periodic images. Each functional takes the same structure, which r²SCAN+rVV10 in our DFT code relaxed, mostly from a learned potential's proposal. Each element's binding energies are tied to one measured line, so the functionals' agreement on their size shows little, and it's their changes between members that test them. The runs have a frozen core, and on our test molecules r²SCAN's 2p shifts of Al, Si, P and S were on average 6 to 7% larger than all-electron PySCF's, by up to 0.6 eV, and some metals' were off by as large a share or more. A small shift whose initial- and final-state parts nearly cancel can be off by a larger one. A member with unlike atoms of an element gives the sort that its note names. Unless the quantity names an element, that atom can be of another element from one member to the next, as the one that binds comes first. Outside metals each face has its own zero, its vacuum level, so a change of binding energy between faces includes that of their potentials, and spectra wouldn't show it as it stands. Members can differ in their site and coverage, and their own records have the known errors."], "members": [{"member": "bare TiN(100)", "note": "1s of C in Hacac, bonded to H and 2 C; counted from free Hacac's C bonded to H and 2 C; its sort is unchecked against measurements", "r²SCAN": -2.89, "RPBE": -2.97, "PBEsol": -2.8}, {"member": "bare cubic TaN(100), distorted", "note": "1s of C in Hacac, bonded to H and 2 C, and to Ta of the surface; counted from free Hacac's C bonded to H and 2 C; its own record has a doubt; its sort is unchecked against measurements. Here the slab is probably too thin or too distorted, so Ta's lines may be off by 0.8 eV, which can be most of a shift, and others are less sure.", "r²SCAN": -2.11, "RPBE": -2.18, "PBEsol": -1.98}], "agreement": {"margin": 0.1, "all methods": {"on_each_member's_sign": {"agree": 2, "disagree": 0}, "on_each_pair's_order": {"agree": 1, "disagree": 0}}, "RPBE against r²SCAN": {"on_each_member's_sign": {"agree": 2, "disagree": 0}, "on_each_pair's_order": {"agree": 1, "disagree": 0}, "mean_difference": -0.075, "mean_absolute_difference_as_percent_of_the_mean_size": 3.0, "mean_absolute_difference_in_changes_between_members_as_percent_of_their_mean_size": 1.3}, "PBEsol against r²SCAN": {"on_each_member's_sign": {"agree": 2, "disagree": 0}, "on_each_pair's_order": {"agree": 1, "disagree": 0}, "mean_difference": 0.11, "mean_absolute_difference_as_percent_of_the_mean_size": 4.4, "mean_absolute_difference_in_changes_between_members_as_percent_of_their_mean_size": 5.1}}}, {"quantity": "shift from free Hacac's C bonded to 3 H and C, in eV", "methods_and_checks": ["Plane-wave PAW DFT in VASP 6.6.1, as the difference of total energies with and without a core hole, corrected on a surface for the hole's periodic images. Each functional takes the same structure, which r²SCAN+rVV10 in our DFT code relaxed, mostly from a learned potential's proposal. Each element's binding energies are tied to one measured line, so the functionals' agreement on their size shows little, and it's their changes between members that test them. The runs have a frozen core, and on our test molecules r²SCAN's 2p shifts of Al, Si, P and S were on average 6 to 7% larger than all-electron PySCF's, by up to 0.6 eV, and some metals' were off by as large a share or more. A small shift whose initial- and final-state parts nearly cancel can be off by a larger one. A member with unlike atoms of an element gives the sort that its note names. Unless the quantity names an element, that atom can be of another element from one member to the next, as the one that binds comes first. Outside metals each face has its own zero, its vacuum level, so a change of binding energy between faces includes that of their potentials, and spectra wouldn't show it as it stands. Members can differ in their site and coverage, and their own records have the known errors."], "members": [{"member": "bare TiN(100)", "note": "1s of C in Hacac, bonded to 3 H and C; counted from free Hacac's C bonded to 3 H and C (the one at 291.21 eV in r²SCAN, 1.49 Å from its heavy neighbour); its own record has a doubt; its sort is unchecked against measurements. With a hole in every cell the work function is under 2 eV, so the species probably draws too many electrons. Of its like atoms that share a line, only the one with the hole gives the shift. They differ in the gas, so a step to another member can include a change of atom.", "r²SCAN": -3.16, "RPBE": -3.2, "PBEsol": -3.09}, {"member": "bare cubic TaN(100), distorted", "note": "1s of C in Hacac, bonded to 3 H and C; counted from free Hacac's C bonded to 3 H and C (the one at 291.21 eV in r²SCAN, 1.49 Å from its heavy neighbour); its own record has a doubt; its sort is unchecked against measurements. Here the slab is probably too thin or too distorted, so Ta's lines may be off by 0.8 eV, which can be most of a shift, and others are less sure. Of its like atoms that share a line, only the one with the hole gives the shift. They differ in the gas, so a step to another member can include a change of atom.", "r²SCAN": -2.58, "RPBE": -2.63, "PBEsol": -2.5}], "agreement": {"margin": 0.1, "all methods": {"on_each_member's_sign": {"agree": 2, "disagree": 0}, "on_each_pair's_order": {"agree": 1, "disagree": 0}}, "RPBE against r²SCAN": {"on_each_member's_sign": {"agree": 2, "disagree": 0}, "on_each_pair's_order": {"agree": 1, "disagree": 0}, "mean_difference": -0.045, "mean_absolute_difference_as_percent_of_the_mean_size": 1.6, "mean_absolute_difference_in_changes_between_members_as_percent_of_their_mean_size": 1.7}, "PBEsol against r²SCAN": {"on_each_member's_sign": {"agree": 2, "disagree": 0}, "on_each_pair's_order": {"agree": 1, "disagree": 0}, "mean_difference": 0.075, "mean_absolute_difference_as_percent_of_the_mean_size": 2.6, "mean_absolute_difference_in_changes_between_members_as_percent_of_their_mean_size": 1.7}}}, {"quantity": "shift from the substrate's own line, of a surface atom that the species has changed, in eV", "methods_and_checks": ["Plane-wave PAW DFT in VASP 6.6.1, as the difference of total energies with and without a core hole, corrected on a surface for the hole's periodic images. Each functional takes the same structure, which r²SCAN+rVV10 in our DFT code relaxed, mostly from a learned potential's proposal. Each element's binding energies are tied to one measured line, so the functionals' agreement on their size shows little, and it's their changes between members that test them. The runs have a frozen core, and on our test molecules r²SCAN's 2p shifts of Al, Si, P and S were on average 6 to 7% larger than all-electron PySCF's, by up to 0.6 eV, and some metals' were off by as large a share or more. A small shift whose initial- and final-state parts nearly cancel can be off by a larger one. A member with unlike atoms of an element gives the sort that its note names. Unless the quantity names an element, that atom can be of another element from one member to the next, as the one that binds comes first. Outside metals each face has its own zero, its vacuum level, so a change of binding energy between faces includes that of their potentials, and spectra wouldn't show it as it stands. Members can differ in their site and coverage, and their own records have the known errors."], "members": [{"member": "bare TiN(100)", "note": "2p3/2 of surface Ti bonded to 5 N, and to O of the species; its sort is unchecked against measurements", "r²SCAN": 0.31, "RPBE": 0.25, "PBEsol": 0.24}, {"member": "bare cubic TaN(100), distorted", "note": "4f7/2 of surface Ta bonded to 5 N, and to O of the species; its own record has a doubt; its sort is unchecked against measurements. Here the slab is probably too thin or too distorted, so Ta's lines may be off by 0.8 eV, which can be most of a shift, and others are less sure.", "r²SCAN": 0.1, "RPBE": 0.05, "PBEsol": 0.04}], "agreement": {"margin": 0.1, "all methods": {"on_each_member's_sign": {"agree": 1, "disagree": 0, "too_close_to_tell": 1}, "on_each_pair's_order": {"agree": 1, "disagree": 0}}, "RPBE against r²SCAN": {"on_each_member's_sign": {"agree": 1, "disagree": 0, "too_close_to_tell": 1}, "on_each_pair's_order": {"agree": 1, "disagree": 0}, "mean_difference": -0.055, "mean_absolute_difference_as_percent_of_the_mean_size": 26.8, "mean_absolute_difference_in_changes_between_members_as_percent_of_their_mean_size": 4.8}, "PBEsol against r²SCAN": {"on_each_member's_sign": {"agree": 1, "disagree": 0, "too_close_to_tell": 1}, "on_each_pair's_order": {"agree": 1, "disagree": 0}, "mean_difference": -0.065, "mean_absolute_difference_as_percent_of_the_mean_size": 31.7, "mean_absolute_difference_in_changes_between_members_as_percent_of_their_mean_size": 4.8}}}]}